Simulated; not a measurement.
{"formula": "AgSb2O6", "space_group": "C2/m", "property": "relaxed structure and formation energy", "method": {"name": "r²SCAN", "program": "dft", "known_error": "On oxides and halides in our tests, it missed measured formation enthalpies by 0.07 eV per atom and volumes by 1% on average. Its competing phases and elements may have used one too. Put on one zero, their energies agreed within 0.13 meV per atom in nine of ten, but about one magnetic run in fifty ended in another state."}, "notes": ["A learned potential took the relaxation's first steps, and DFT finished it. No distortion of lower symmetry was looked for, except any that an order of spins or orbitals brings, so the crystal may be unstable against one.", "The values with spin–orbit coupling rest on a further run, with no atom moved and the spins started along c. All the others leave it out.", "The hull is built from a list of measured and predicted phases of these elements, in the same method. Most of those were relaxed by a learned potential and then loosely by DFT, which in a few left the potential's cell as it was.", "In our tests the cohesive energies of 22 transition metals missed by 0.4 eV per atom on average, and a compound carries its elements' errors in proportion.", "A label such as O1 counts that element's sites, in the structure's order.", "The formation energy is relative to fcc Ag, rhombohedral Sb and O₂ molecules.", "Its gap is called direct or indirect in the zone of the magnetic cell, which is twice as large as the crystal's primitive cell and folds its bands.", "r²SCAN can choose the wrong magnetic order, or give one to a crystal that really has none."], "caution": "Some of these results are doubtful; see the notes after them.", "values": {"formation_energy_eV_per_atom": -1.174, "energy_above_hull_meV_per_atom": 31, "cohesive_energy_eV_per_atom": 3.95, "band_gap_eV": 0.2, "gap_is_direct": false, "least_direct_gap_eV": 0.52, "density_g_per_cm3": 6.46, "volume_Å3_per_atom": 12.79, "magnetic_order": "antiferromagnetic", "kind_of_order_is_decided_in_this_method": false, "net_moment_μB_per_formula_unit": 0.0, "formation_energy_with_spin_orbit_eV_per_atom": -1.166, "band_gap_with_spin_orbit_eV": 0.2, "dimensions_of_bonding": 3, "is_polar": false, "nearest_neighbours_Å": {"Sb–O": 1.98, "Ag–O": 2.14}, "neighbours": {"Ag": "6 O (2 at 2.14 and 4 at 2.44 Å, the nearest two 180° apart) [AgO₆ octahedron, uneven bonds, angles 87 to 93°]", "Sb": "6 O (2 at 1.98, 2 at 1.99 and 2 at 2.01 Å) [SbO₆ octahedron, angles 78 to 95°]", "O1": "2 Sb at 2.01 Å and 1 Ag at 2.14 Å", "O2": "2 Sb at 1.98 and 1.99 Å (99° apart) and 1 Ag at 2.44 Å"}, "shortest_distances_of_other_pairs_Å": {"Sb–Sb": 3.02, "Ag–Sb": 3.72}, "lowest_mixture_of_other_formulas": [{"formula": "AgSb5O13", "space_group": "Cmcm", "share_of_atoms": 0.528, "formation_energy_eV_per_atom": -1.372, "structure_is_by_analogy": true}, {"formula": "AgSbO3", "space_group": "Fd-3m", "share_of_atoms": 0.417, "formation_energy_eV_per_atom": -1.151, "structure_is_from": "the Materials Project"}, {"formula": "O2", "space_group": "C2/m", "share_of_atoms": 0.056, "formation_energy_eV_per_atom": -0.028, "structure_is_from": "the Materials Project"}], "energy_above_that_mixture_meV_per_atom": 31}, "structure": {"cell": {"a": 5.233, "b": 9.238, "c": 4.783, "beta": 95.48}, "sites": [["Ag", "2a", 0, 0, 0], ["Sb", "4h", 0, 0.3312, 0.5], ["O", "4i", 0.3483, 0, 0.2752], ["O", "8j", 0.2029, 0.183, 0.7258]], "relaxed_in": "r²SCAN", "before_relaxation": {"source": "a calculated one, made by putting other elements into a structure from the Materials Project or the Crystallography Open Database and relaxing it with the learned potential PET-OMat", "space_group": "P-31m", "cell": {"a": 5.346, "c": 4.865}, "sites": [["Ag", "1a", 0, 0, 0], ["Sb", "2d", "1/3", "2/3", 0.5], ["O", "6k", 0.3654, 0, 0.2762]]}}, "notes_on_the_results": {"notes": ["In a separate calculation of its elastic constants at 0 K, a strain lowered the structure's energy, so it came out mechanically unstable. These values are for it undistorted.", "The crystal's relaxation began in space group P-31m with 9 atoms in the primitive cell, and didn't keep that symmetry.", "Another structure of this formula, one built by analogy with a form of CuSb₂O₆, in space group P2_1/c, lies 15 meV per atom above the crystal.", "The magnetic order is undecided, since the states that were compared may fill their orbitals differently.", "Against the structure on which the magnetic orders were first compared, the lowest one's relaxation strains the crystal by up to 5.1% and shifts atoms by up to 0.11 Å.", "Without a U, the gap in r²SCAN of a compound with moments on an open d shell can be several times too narrow."]}, "run_times": {"relaxation_and_ground_state": ["The learned potential PET-MAD, first guess at the structure, which DFT may not use (9 atoms): 11 s on 4 vCPUs (AMD EPYC).", "r²SCAN single point, 8 runs: from 4 s (9 atoms, 7×7×7 k-mesh, light settings) to 16 s (9 atoms, 1,100 k-points, spin-polarised) on 4 vCPUs, summing to 69 s.", "r²SCAN single point, 7 runs (spin-polarised): from 7 s (18 atoms, 192 k-points, light settings) to 27 s (18 atoms, 486 k-points) on 16 vCPUs (AMD EPYC), summing to 1.7 min.", "r²SCAN relaxation (9 atoms, 392 k-points, spin-polarised, 6 steps): 29 s on 4 vCPUs (Intel Xeon 6975P-C).", "r²SCAN relaxation, 3 runs (spin-polarised): from 15 s (18 atoms, 160 k-points, 9 steps) to 76 s (36 atoms, 98 k-points, 12 steps) on 16 vCPUs, summing to 2.4 min.", "r²SCAN single point with band energies, 4 runs (18 atoms, spin-polarised): from 8 s (60 k-points, bands at 11 k-points) to 47 s (600 k-points, bands at 174 k-points) on 16 vCPUs (AMD EPYC), summing to 1.9 min.", "r²SCAN+SOC single point with band energies (18 atoms, 60 k-points, bands at 11 k-points): 75 s on 16 vCPUs (AMD EPYC).", "Together these used 2.0 vCPU-hours."]}}